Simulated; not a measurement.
{"material": "amorphous SiO₂/largely crystalline HfO₂ with an oxide layer of 50% Be and 50% Zr", "family": "dipole layers between amorphous silica and largely crystalline hafnia", "design": {"dopant": "Zr", "codopant": "Be", "share": 50}, "added_cations_1e14_per_cm2": {"Be": 3.63, "Zr": 3.63}, "method": "Learned potentials made this structure. NEP89 quenched the two films, and PET-MAD relaxed them, and then, with every mass set to 25 u, melted the middle of the stack at 5000 K, held it at 3200 K for 4.5 ps, cooled it to 1400 K in 9 ps and then to 100 K, and relaxed it. r²SCAN at 500 eV (PAW, Γ point, dipole correction) then relaxed it for up to 12 steps, towards 0.12 eV/Å. Atoms tagged 0 stayed where the potentials put them, and those tagged 2 moved as one body. The undoped stacks' and crystalline oxides' values were calculated beforehand in the DFT code, with the same PAW files. A threshold shift is the vacuum step of a blank, which is the same stack with a layer of HfO₂, less this stack's.", "check_against_measurements": "This method missed its check: for six elements, differences between mean shifts were 0.32 V off, where 0.25 was allowed and predicting no change gives 0.44. That supports a large change's direction, and not its size. The other quantities are unchecked. No measured shift was compared for Be. No measured shift was compared for Zr.", "limits": "There is no silicon channel, gate metal or fixed charge, and the layer was put at the interface by hand. The potentials have no explicit long-range electrostatics. PET-MAD's energies favour large dipoles more than r²SCAN's do, so it probably exaggerates differences between layers. The slab's free faces can set its gap. The melt's height is fixed by an assumed volume for each oxide, which the added thickness mostly repeats.", "note": "This is one small glass. Its step scatters from glass to glass by 0.6 to 1.2 V, depending on the layer, so only the mean of many is a prediction. A state's shares are as the DFT code divides it among the atoms, and another division would give other shares.", "zero_of_the_shifts": "The blank only adds HfO₂ to HfO₂, which should shift nothing, yet its vacuum step lies 0.26 ± 0.05 V from that of the stack with no layer, for an unknown cause. So the zero of these shifts is unsure by about that much, and those from the blank were mostly more negative than the measured ones.", "threshold_shift_of_all_cells_V": {"mean": 0.034, "standard_error": 0.067, "cells": 128, "mean_from_the_stack_with_no_layer": 0.299}, "r2SCAN": {"vacuum_step_hafnia_less_silica_eV": -2.154, "slab_gap_eV": 3.872, "highest_filled_state_shares": {"O": 0.94, "Si": 0.03, "Hf": 0.01, "Zr": 0.01, "Be": 0.01}, "lowest_empty_state_shares": {"O": 0.39, "Si": 0.0, "Hf": 0.59, "Zr": 0.02, "Be": 0.0}, "threshold_shift_V": 0.151, "largest_force_left_eV_per_angstrom": 0.102, "dopants": {"Be": {"effective_coordination_number": 3.05, "oxygen_bond_angstrom": 1.56, "share_of_its_oxygens_on_Si": 0.4, "share_of_its_oxygens_on_Hf": 0.7}, "Zr": {"effective_coordination_number": 5.25, "oxygen_bond_angstrom": 2.064, "share_of_its_oxygens_on_Si": 0.27, "share_of_its_oxygens_on_Hf": 0.86}}, "Si_O_Si_bridges": 42, "oxygens_on_one_Si": 13, "O_O_bonds": 0}, "structure_from_the_learned_potentials": {"cell_angstrom": [10.5, 10.5, 29.0], "elements": "O O Si O Si Si Si O O O O Si O O O O O O O Si O Si O Si O Si Si O O Si O Si O O O O O Si O O Si O Si Si O O Si O O O O Si Si O O O Si O Si O O O O O O O O Si O Si Si O Hf O O Hf O Hf O O Hf O Hf O O O O O Hf Hf O O Hf O O O O Hf O O Hf O O O O O O O Hf Hf O O O O Hf O Hf O Hf Hf O O Hf Hf Hf O O Hf O O Hf O Hf O O O O Hf O Hf O O O O Zr O Be O O Be O O O O Be O O O Zr O O Be Zr Zr", "tags": "01110001101101101001010101101101101111000100010111111011000110001001110122111111122221211221121121211211112212212122222112221121222221112211212111111111111111111111", "positions_angstrom": [[1.367, 3.552, 9.22], [1.442, 5.45, 11.21], [6.83, 4.964, 9.808], [3.913, 3.897, 13.288], [2.68, 0.043, 7.424], [1.785, 3.06, 7.723], [7.221, 2.867, 6.108], [4.313, 1.543, 12.245], [8.866, 9.634, 11.088], [1.906, 1.447, 7.656], [6.235, 10.38, 11.435], [3.806, 8.16, 12.442], [5.672, 4.278, 8.812], [10.487, 1.053, 14.533], [5.005, 7.16, 12.819], [3.459, 10.0, 8.77], [8.69, 2.71, 16.267], [0.466, 3.497, 6.798], [2.461, 7.602, 8.75], [3.125, 2.552, 12.842], [6.526, 1.433, 5.707], [10.425, 10.015, 13.842], [8.234, 2.994, 7.46], [7.592, 10.479, 10.552], [9.153, 5.465, 6.73], [6.299, 6.446, 12.233], [9.341, 2.182, 11.032], [6.089, 9.77, 6.941], [10.054, 3.613, 10.846], [5.232, 0.298, 12.634], [8.081, 5.749, 9.049], [10.437, 9.991, 10.884], [2.102, 2.922, 11.636], [5.876, 3.805, 6.321], [2.42, 1.812, 14.053], [0.61, 9.776, 12.361], [6.102, 6.165, 10.655], [1.164, 3.905, 10.769], [10.291, 7.312, 8.044], [7.688, 7.738, 7.519], [4.943, 3.433, 7.632], [8.053, 1.515, 10.28], [8.811, 6.591, 7.851], [9.366, 3.856, 6.578], [3.839, 0.305, 6.277], [3.81, 8.502, 10.882], [5.399, 0.698, 6.673], [6.366, 5.025, 13.022], [9.005, 6.901, 14.993], [0.59, 8.933, 14.843], [4.279, 9.553, 13.194], [1.32, 6.247, 12.648], [8.983, 6.491, 13.378], [5.242, 8.067, 8.731], [7.391, 3.976, 11.018], [1.427, 5.231, 13.845], [3.756, 8.474, 9.302], [8.5, 3.417, 5.189], [6.584, 8.789, 8.108], [6.987, 2.979, 13.967], [4.924, 8.982, 20.097], [1.533, 9.385, 7.128], [3.312, 3.668, 7.421], [7.314, 9.8, 9.157], [8.864, 4.878, 13.21], [0.505, 9.265, 9.521], [5.182, 1.82, 7.864], [3.636, 1.466, 16.45], [8.734, 2.382, 12.569], [7.67, 3.87, 12.7], [1.046, 8.33, 8.307], [0.024, 1.111, 10.717], [8.368, 9.596, 22.277], [4.87, 0.532, 23.804], [10.383, 4.085, 18.032], [1.253, 0.176, 18.245], [4.839, 1.456, 20.212], [4.815, 5.1, 17.975], [8.43, 9.329, 19.916], [3.054, 9.706, 18.442], [8.391, 1.439, 14.508], [10.116, 5.464, 21.995], [1.364, 4.345, 22.281], [3.118, 0.208, 21.992], [3.116, 5.456, 21.986], [1.097, 9.385, 20.073], [10.118, 0.214, 21.984], [6.287, 6.523, 18.263], [1.509, 5.474, 18.381], [6.618, 6.932, 23.377], [1.366, 0.53, 23.805], [4.522, 0.04, 16.442], [6.523, 2.78, 19.71], [1.364, 2.972, 23.755], [6.421, 3.671, 17.892], [2.992, 4.1, 18.091], [4.863, 2.974, 23.759], [7.356, 6.702, 16.442], [3.116, 2.93, 21.799], [6.276, 7.858, 15.325], [10.236, 2.91, 19.664], [8.365, 5.784, 23.811], [3.46, 6.519, 18.661], [1.427, 4.092, 20.146], [0.988, 5.89, 16.361], [1.043, 7.614, 18.083], [10.117, 8.187, 21.798], [6.617, 8.185, 21.794], [6.891, 7.883, 19.656], [10.118, 6.934, 23.383], [4.867, 5.783, 23.8], [6.515, 9.207, 17.957], [10.118, 2.938, 21.797], [8.448, 6.752, 20.101], [3.118, 6.929, 23.374], [3.117, 8.182, 21.79], [10.119, 1.68, 23.379], [6.619, 0.213, 21.987], [6.618, 1.678, 23.382], [3.201, 2.786, 19.694], [10.261, 9.676, 17.346], [8.368, 0.531, 23.805], [1.367, 9.596, 22.276], [3.118, 1.679, 23.383], [10.089, 7.806, 19.691], [4.901, 4.132, 20.047], [8.367, 8.226, 23.75], [5.004, 0.041, 18.715], [4.866, 8.224, 23.748], [8.369, 2.972, 23.753], [4.867, 4.341, 22.28], [6.618, 5.46, 21.989], [8.368, 4.348, 22.282], [1.551, 1.637, 19.581], [9.766, 1.22, 18.705], [1.203, 6.642, 20.175], [1.37, 8.224, 23.749], [4.869, 9.595, 22.276], [8.357, 3.583, 20.114], [0.022, 7.725, 16.285], [1.369, 5.783, 23.806], [3.948, 1.746, 18.04], [6.612, 2.934, 21.802], [6.904, 1.084, 18.748], [8.4, 10.36, 18.019], [7.698, 7.173, 12.627], [7.509, 3.635, 16.733], [6.24, 0.506, 13.918], [8.797, 10.06, 13.779], [1.118, 4.782, 15.225], [4.686, 5.416, 16.073], [7.256, 4.866, 15.858], [4.487, 2.55, 15.65], [7.715, 0.224, 16.109], [10.078, 3.374, 16.611], [2.417, 7.456, 12.786], [8.849, 7.583, 17.56], [10.348, 6.985, 12.68], [5.272, 4.117, 14.667], [0.719, 3.346, 15.612], [2.023, 1.143, 16.505], [1.235, 1.952, 15.029], [6.086, 9.759, 15.483], [2.789, 8.084, 19.671]]}, "structure_after_r2SCAN": {"cell_angstrom": [10.5, 10.5, 29.0], "elements": "O O Si O Si Si Si O O O O Si O O O O O O O Si O Si O Si O Si Si O O Si O Si O O O O O Si O O Si O Si Si O O Si O O O O Si Si O O O Si O Si O O O O O O O O Si O Si Si O Hf O O Hf O Hf O O Hf O Hf O O O O O Hf Hf O O Hf O O O O Hf O O Hf O O O O O O O Hf Hf O O O O Hf O Hf O Hf Hf O O Hf Hf Hf O O Hf O O Hf O Hf O O O O Hf O Hf O O O O Zr O Be O O Be O O O O Be O O O Zr O O Be Zr Zr", "tags": "01110001101101101001010101101101101111000100010111111011000110001001110122111111122221211221121121211211112212212122222112221121222221112211212111111111111111111111", "positions_angstrom": [[1.367, 3.552, 9.22], [1.391, 5.388, 11.213], [6.833, 4.947, 9.796], [3.806, 3.739, 13.218], [2.68, 0.043, 7.424], [1.785, 3.06, 7.723], [7.221, 2.867, 6.108], [4.183, 1.372, 12.202], [8.834, 9.563, 11.077], [1.906, 1.447, 7.656], [6.185, 10.278, 11.428], [3.725, 8.068, 12.428], [5.672, 4.278, 8.812], [10.342, 0.896, 14.528], [4.876, 7.012, 12.779], [3.459, 10.0, 8.77], [8.508, 2.538, 16.208], [0.466, 3.497, 6.798], [2.461, 7.602, 8.75], [3.005, 2.396, 12.792], [6.526, 1.433, 5.707], [10.306, 9.879, 13.815], [8.234, 2.994, 7.46], [7.56, 10.423, 10.574], [9.153, 5.465, 6.73], [6.207, 6.348, 12.22], [9.295, 2.135, 11.052], [6.089, 9.77, 6.941], [10.0, 3.563, 10.825], [5.167, 0.188, 12.61], [8.081, 5.749, 9.049], [10.4, 9.942, 10.883], [2.001, 2.814, 11.6], [5.876, 3.805, 6.321], [2.268, 1.667, 13.992], [0.555, 9.689, 12.358], [6.068, 6.125, 10.634], [1.107, 3.851, 10.761], [10.291, 7.312, 8.044], [7.688, 7.738, 7.519], [4.943, 3.433, 7.632], [7.992, 1.468, 10.333], [8.811, 6.591, 7.851], [9.366, 3.856, 6.578], [3.839, 0.305, 6.277], [3.776, 8.503, 10.891], [5.399, 0.698, 6.673], [6.269, 4.924, 13.001], [8.869, 6.8, 14.97], [0.468, 8.781, 14.81], [4.276, 9.414, 13.24], [1.228, 6.184, 12.639], [8.88, 6.41, 13.356], [5.242, 8.067, 8.731], [7.368, 3.939, 11.001], [1.336, 5.171, 13.838], [3.756, 8.474, 9.302], [8.5, 3.417, 5.189], [6.584, 8.789, 8.108], [6.87, 2.854, 13.896], [4.716, 8.759, 20.01], [1.533, 9.385, 7.128], [3.312, 3.668, 7.421], [7.314, 9.8, 9.157], [8.77, 4.8, 13.224], [0.505, 9.265, 9.521], [5.182, 1.82, 7.864], [3.481, 1.29, 16.377], [8.699, 2.33, 12.588], [7.593, 3.788, 12.686], [1.046, 8.33, 8.307], [-0.031, 1.061, 10.744], [8.143, 9.348, 22.189], [4.645, 0.284, 23.716], [10.185, 3.873, 17.95], [1.056, -0.027, 18.169], [4.622, 1.216, 20.142], [4.63, 4.897, 17.88], [8.211, 9.111, 19.842], [2.854, 9.517, 18.367], [8.238, 1.283, 14.459], [9.89, 5.216, 21.907], [1.138, 4.097, 22.193], [2.893, -0.04, 21.904], [2.891, 5.208, 21.898], [0.879, 9.175, 19.994], [9.893, -0.035, 21.896], [6.104, 6.312, 18.178], [1.331, 5.263, 18.309], [6.392, 6.684, 23.289], [1.14, 0.282, 23.717], [4.354, -0.145, 16.371], [6.306, 2.56, 19.619], [1.138, 2.724, 23.667], [6.22, 3.458, 17.809], [2.797, 3.89, 18.002], [4.637, 2.726, 23.671], [7.23, 6.549, 16.404], [2.89, 2.682, 21.711], [6.124, 7.662, 15.274], [10.025, 2.699, 19.574], [8.14, 5.536, 23.723], [3.277, 6.292, 18.611], [1.221, 3.868, 20.062], [0.794, 5.704, 16.331], [0.951, 7.467, 18.012], [9.891, 7.939, 21.71], [6.391, 7.937, 21.706], [6.682, 7.663, 19.585], [9.892, 6.686, 23.295], [4.642, 5.534, 23.712], [6.333, 8.98, 17.87], [9.893, 2.689, 21.709], [8.233, 6.538, 20.035], [2.893, 6.681, 23.286], [2.892, 7.933, 21.702], [9.893, 1.432, 23.291], [6.393, -0.035, 21.899], [6.393, 1.43, 23.294], [2.997, 2.571, 19.604], [10.059, 9.468, 17.281], [8.143, 0.282, 23.717], [1.142, 9.347, 22.188], [2.892, 1.431, 23.295], [9.869, 7.598, 19.59], [4.684, 3.904, 19.965], [8.141, 7.978, 23.662], [4.809, -0.175, 18.636], [4.641, 7.976, 23.66], [8.144, 2.724, 23.664], [4.641, 4.093, 22.192], [6.393, 5.212, 21.901], [8.142, 4.099, 22.194], [1.344, 1.432, 19.487], [9.562, 1.014, 18.62], [0.965, 6.414, 20.071], [1.144, 7.976, 23.661], [4.643, 9.347, 22.188], [8.139, 3.356, 20.033], [-0.105, 7.573, 16.245], [1.144, 5.535, 23.718], [3.804, 1.571, 17.963], [6.387, 2.686, 21.714], [6.699, 0.867, 18.674], [8.191, 10.159, 17.937], [7.59, 7.094, 12.624], [7.338, 3.465, 16.686], [6.157, 0.421, 13.896], [8.682, 9.913, 13.711], [0.96, 4.643, 15.173], [4.468, 5.226, 15.991], [7.097, 4.72, 15.843], [4.348, 2.366, 15.574], [7.532, 0.012, 16.033], [9.903, 3.196, 16.528], [2.314, 7.409, 12.761], [8.739, 7.354, 17.559], [10.243, 6.898, 12.651], [5.135, 3.959, 14.602], [0.549, 3.203, 15.526], [1.866, 0.974, 16.456], [1.079, 1.814, 14.963], [5.893, 9.561, 15.381], [2.578, 7.876, 19.563]]}, "run_times": ["melt and quench of 2 cells with the learned potential PET-MAD, 64 runs (164 atoms): 2,131 to 5,766 s each on 4 vCPUs (AMD EPYC, Intel Xeon).", "r²SCAN relaxation, 128 runs (164 atoms): 101 to 643 s each on 16 vCPUs (AMD EPYC, Intel Xeon).", "HSE06 single point, 4 runs (164 atoms): 531 to 794 s each on 16 vCPUs (AMD EPYC, Intel Xeon)."]}